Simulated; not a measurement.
{"formula": "BaCeAgSe3", "space_group": "Cmcm", "property": "refractive index and optical absorption", "method": {"name": "r²SCAN+rVV10 by independent particles, moved to HSE06's gap, without excitons, local fields, phonons or spin–orbit coupling", "program": "dft", "known_error": "We have no test on magnets, and in our tests on 54 other crystals with direct gaps over 1.2 eV, it missed the refractive index measured below the gap by 3% on average."}, "notes": ["Spin–orbit coupling, which is left out, splits a partly filled f shell, and may change the gap and this spectrum markedly.", "The onsets share the error of HSE06's gap. We have no test on such magnets, and in our tests on 44 magnetic insulators of 3d metals HSE06 missed the measured gap by 0.7 eV on average.", "Coordinates of k are in the reciprocal axes of the conventional cell.", "The remaining notes are on the crystal's structure and ground state.", "r²SCAN leaves the 4f electron of trivalent Ce at the Fermi level, which can make an insulator a metal. A partly filled 4f shell has several states in r²SCAN, and a calculation can end in one that is up to 0.1 eV per atom above the lowest.", "Beside the open 4f shell of trivalent Ce, Eu or Yb, the gap in r²SCAN+rVV10 usually opens at the 4f levels, and was 4 to 8 times too narrow in our tests on five oxides.", "r²SCAN+rVV10 can choose the wrong magnetic order, or give one to a crystal that really has none."], "caution": "Some of these results are doubtful; see the notes after them.", "structure": {"cell": {"a": 4.354, "b": 14.14, "c": 10.981}, "sites": [["Ag", "4c", 0, 0.4711, 0.25], ["Ba", "4c", 0, 0.7498, 0.25], ["Ce", "4a", 0, 0, 0], ["Se", "4c", 0, 0.0806, 0.25], ["Se", "8f", 0, 0.3601, 0.058]], "relaxed_in": "r²SCAN+rVV10", "starting_structure": "a calculated one from the Open Quantum Materials Database"}, "values": {"refractive_index_at_long_wavelengths": 2.36, "electronic_permittivity": 5.55, "refractive_index_at_589_nm": 2.46, "refractive_index_at_589_nm_by_polarisation": {"along a": 2.49, "along b": 2.42, "along c": 2.46}, "birefringence_at_long_wavelengths": 0.055, "birefringence_at_589_nm": 0.064, "abbe_number": null, "onset_of_direct_absorption_at_1_per_μm_eV": 2.71, "onset_above_band_gap_eV": 0.48, "onset_of_direct_absorption_at_10_per_μm_eV": 4.32, "direct_absorption_at_589_nm_per_μm": 0, "efficiency_of_an_ideal_solar_cell_0.5_μm_thick_by_direct_absorption_percent": 3.6}, "ground_state": {"method": "r²SCAN+rVV10", "program": "dft", "energy_above_hull_meV_per_atom": 0, "magnetic_order": "ferromagnetic", "kind_of_order_is_decided_in_this_method": false}, "notes_on_the_results": {"notes": ["Every transition is moved up by 1.72 eV, which makes the least direct gap 2.52 eV, as in HSE06. The band gap in HSE06 is 2.22 eV, and without a phonon or the flip of a spin nothing is absorbed between the two.", "The transition across r²SCAN+rVV10's least direct gap, at the zone-boundary point k = (0, 1, 0), is forbidden or nearly so: its Kane energy 2|p|²/m is under 0.01 eV. The first transition at that point whose mean Kane energy is 1 eV or more lies 1.90 eV higher.", "Some polarisation reaches 1 per μm at 2.67 eV, and each has done so by 3.77 eV. But they don't all reach it at once until 4.06 eV. By axis, it is first reached at 2.71 eV along a, 3.77 eV along b and 2.67 eV along c.", "Up to 10 eV, the mean ε₂, smoothed by 0.1 eV, has peaks of 0.16 at 2.8 eV and 9.9 at 5.7 eV.", "The mean index rises by 0.0905 from 656 to 486 nm, for an Abbe number of 16.1, which doesn't count, since the crystal absorbs at or near those wavelengths.", "Sunlight (AM1.5G) offers 10.2 mA/cm² above the band gap of 2.22 eV, of which a film 500 nm thick on a mirror, with no reflection at its front, absorbs 2.1 by direct transitions. With only the radiative loss of a perfect absorber with that gap, a film's efficiency would be 3.6%. That is as uncertain as the absorption near the edge.", "The shift exceeds the gap that it corrects, so the strength of the absorption near the edge is uncertain. Where that absorption is strong, the index is uncertain too, even at long wavelengths. In a magnet one shift for all transitions is crude, and those within an ion's own shell, which colour many such crystals, are missing. r²SCAN+rVV10 misplaces the f levels of Ce, so the transitions from or to them are unreliable.", "The remaining notes are on the crystal's structure and ground state.", "The magnetic order is undecided, since the lowest states are too close to rank with confidence.", "The gap depends on the order: in r²SCAN+rVV10 and on the same k-points, another state, with opposed spins and no net moment, has a gap that is 0.07 eV wider."]}, "run_times": {"this_property": ["HSE06 single point with band energies (12 atoms, 24 k-points, bands at 5 k-points, spin-polarised): 14 min on 16 vCPUs (Intel Xeon).", "r²SCAN+rVV10 single point with independent-particle optics, 2 runs (12 atoms, 144 k-points, spin-polarised): 56 s (1 k-point for the optics, 53 empty bands) and 4.8 min (95 empty bands, k·p interpolation between the k-points) on 16 vCPUs (AMD EPYC).", "Together these used 5.3 vCPU-hours."]}}